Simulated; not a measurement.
{"series": "TaBr5* + H* → TaBr4* + HBr* on TaSi₂(10-12)", "what_changes": "the layer that covers the face", "about": "These values are gathered from the members' own records, and the series may have further members that aren't given here. A pair of members is compared in the methods that have both. The methods disagree on it if two put it in opposite orders, each by more than any stated margin, and it's otherwise too close to tell if one is within that margin. Signs are counted likewise. A percentage is null where the mean size is within the margin. Agreement between methods doesn't show that they're right.", "quantities": [{"quantity": "the top above the reactants, in eV", "methods_and_checks": ["Plane-wave PAW DFT. rev-vdW-DF2 made the structures and vibrations, from starts that learned potentials proposed, and r²SCAN+rVV10, optB88-vdW and RPBE are single points on those structures. optB88-vdW is close kin to rev-vdW-DF2, so their agreement shows little. RPBE has no dispersion, so it binds large fragments too weakly, to the slab and to each other. A star marks what is adsorbed. Energies are electronic, with no zero-point energy unless they say so. PET-MAD ran with D3 dispersion. A covered cell keeps its whole layer, and no barrier to getting through that is counted. Against 15 barriers of small molecules on Ru, Rh, Ir and NiAl, derived from measurements (three are those of functionals that match molecular beams, one of them RPBE), the mean absolute error was 0.41 eV (46% of the mean size) in rev-vdW-DF2, 0.50 (55%) in r²SCAN+rVV10, 0.35 (39%) in optB88-vdW and 0.16 (18%) in RPBE. On average rev-vdW-DF2 put the 7 from the gas 0.56 eV (77%) too low, the 5 splittings on the surface 0.29 eV (31%) too low and the 3 recombinations 0.28 eV (22%) too high. In rev-vdW-DF2, 29 differences between them of over 0.2 eV (0.87 on average) were 58% off, and 86% had the right sign. So rev-vdW-DF2 missed our pass mark (0.2 eV and 25%, with differences under 50% off and 85% right in sign). RPBE met it. Trends between faces are barely tested. No measured case had a halogen, a precursor or a large ligand, or was on Mo or a silicide. That check is of clean faces. Among spectators only two values were checked, water's binding among O on Ru and CO's barrier to burning among O on Rh (with 0.44 of a layer, against the measured 0.5), and the mean absolute error was 0.18 eV (20% of the mean size) in rev-vdW-DF2, 0.33 (37%) in r²SCAN+rVV10, 0.18 (21%) in optB88-vdW and 0.27 (30%) in RPBE. These are too few for a pass."], "members": [{"member": "none", "rev-vdW-DF2": 1.27, "r²SCAN+rVV10": 1.37, "optB88-vdW": 1.22, "RPBE": 1.29}, {"member": "H*, 21 in the cell, or 13.8 a nm²", "note": "Its own record lists doubts. ", "rev-vdW-DF2": 1.46, "r²SCAN+rVV10": 1.53, "optB88-vdW": 1.55, "RPBE": 1.59}], "agreement": {"margin": 0.05, "all methods but RPBE": {"on_each_member's_sign": {"agree": 2, "disagree": 0}, "on_each_pair's_order": {"agree": 1, "disagree": 0}}, "all methods": {"on_each_member's_sign": {"agree": 2, "disagree": 0}, "on_each_pair's_order": {"agree": 1, "disagree": 0}}, "r²SCAN+rVV10 against rev-vdW-DF2": {"on_each_member's_sign": {"agree": 2, "disagree": 0}, "on_each_pair's_order": {"agree": 1, "disagree": 0}, "mean_difference": 0.085, "mean_absolute_difference_as_percent_of_the_mean_size": 6.2, "mean_absolute_difference_in_changes_between_members_as_percent_of_their_mean_size": 15.8}, "optB88-vdW against rev-vdW-DF2": {"on_each_member's_sign": {"agree": 2, "disagree": 0}, "on_each_pair's_order": {"agree": 1, "disagree": 0}, "mean_difference": 0.02, "mean_absolute_difference_as_percent_of_the_mean_size": 5.1, "mean_absolute_difference_in_changes_between_members_as_percent_of_their_mean_size": 73.7}, "RPBE against rev-vdW-DF2": {"on_each_member's_sign": {"agree": 2, "disagree": 0}, "on_each_pair's_order": {"agree": 1, "disagree": 0}, "mean_difference": 0.075, "mean_absolute_difference_as_percent_of_the_mean_size": 5.5, "mean_absolute_difference_in_changes_between_members_as_percent_of_their_mean_size": 57.9}}}]}